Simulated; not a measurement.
{"formula": "Ba2MgBiSb", "space_group": "Cmc2_1", "property": "self-trapping of a carrier as a small polaron", "of": {"carrier": "electron"}, "method": {"name": "r²SCAN+rVV10 supercell at one k-point, searched from several distortions in PBEsol, with the carrier's self-interaction avoided by taking its energy from an orbital of the distorted, neutral cell and its forces from a run with a twentieth of it", "program": "VASP 6.6.1, with our DFT code for the permittivities", "known_error": "In 34 cases in oxides and halides, of which only three were free holes, it agreed with measurement on whether a carrier traps itself."}, "notes": ["A starting distortion around a single atom was calculated for Ba, and for no other element.", "Only a few of the crystal's bonds and sites were distorted, so a trap elsewhere isn't ruled out.", "The values leave out spin–orbit coupling.", "The remaining notes are on the crystal's structure and ground state.", "The ground state's two gaps alone don't show whether spin–orbit coupling has inverted the bands.", "Without spin–orbit coupling, the gap in r²SCAN+rVV10 of a compound of Pb, Bi or Po can be far wider than the real one, as it is in PbTe and Bi₂Te₃.", "With spin–orbit coupling a gap in r²SCAN+rVV10 is usually too narrow, unless the bands are inverted, so it needn't be nearer the real one than the gap without."], "caution": "Some of these results are doubtful; see the notes after them.", "values": {"trapping_energy_eV": 0.0}, "structure": {"cell": {"a": 4.957, "b": 18.597, "c": 8.423}, "sites": [["Ba", "4a", 0, 0.033, 0], ["Ba", "4a", 0, 0.2022, 0.3171], ["Mg", "4a", 0, 0.4085, 0.145], ["Bi", "4a", 0, 0.1693, 0.7258], ["Sb", "4a", 0, 0.44, 0.7946]], "relaxed_in": "r²SCAN+rVV10", "starting_structure": "a calculated one from the Open Quantum Materials Database"}, "ground_state": {"method": "r²SCAN+rVV10", "program": "our DFT code", "energy_above_hull_meV_per_atom": 5, "magnetic_order": "none"}, "notes_on_the_results": {"notes": ["The supercell has 50 atoms, and its images lie 12.8 Å apart. In that cell, at one mean-value k-point, away from Γ, VASP relaxed three starting distortions with PBEsol, in which none bound the electron, and then the likeliest of them with r²SCAN+rVV10. In r²SCAN+rVV10, at that k-point, the undistorted cell's lowest empty orbital is 70% on Ba, 15% on Bi, 9% on Sb and 6% on Mg, counting only what lies within spheres about the atoms, which would miss much of it if it is s-like.", "No self-trapped electron was found. From the likeliest starting structure it spread too far to count as localised in both functionals, even when the forces that it exerts on the atoms were artificially increased. So the trapping energy is given as 0. A large polaron, wider than the cell, isn't ruled out.", "Another form of this crystal is 1 meV per atom lower, so this one may be unstable to a distortion that this supercell can't hold."]}, "run_times": {"this_property": ["Our DFT code, r²SCAN single point, 2 runs (10 atoms): 15 s (24 k-points) and 37 s (144 k-points) on 4 vCPUs (AMD EPYC).", "Our DFT code, r²SCAN single point with band energies, 2 runs (10 atoms, 24 k-points): 18 s (bands at 9 k-points) and 37 s (bands at 47 k-points) on 4 vCPUs (AMD EPYC).", "Our DFT code, r²SCAN DFPT Γ-point phonons, permittivity and Born charges with their ground state (10 atoms, 60 k-points, 225-point k-mesh for the density and further k-points of its own for the field's response): 2.5 min on 16 vCPUs (AMD EPYC)."]}}